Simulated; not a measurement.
{"formula": "CdSc2Se4", "space_group": "Fd-3m", "property": "point defect", "of": {"defect": "In on Cd's site"}, "method": {"name": "HSE06 supercell at one k-point, with the atoms held where r²SCAN+rVV10 left them after a search in PBEsol, and corrected for its size", "program": "VASP 6.6.1, with our DFT code for the band gap and the permittivities, and pydefect 0.10.1 for the correction"}, "notes": ["Charges from +1 to −1 were calculated, in a supercell of 56 atoms whose images lie 11.2 Å apart. There, at one mean-value k-point, away from Γ, VASP relaxed ten defect structures with PBEsol, and then, with r²SCAN+rVV10, the best at each charge that the defect held. A relaxation stops, often at its first step in the second functional, once it is predicted to gain under 4 meV more in the first or 8 meV in the second, and that gain is counted. One that runs out of steps may have up to 50 meV left. The size correction (after Kumagai and Oba) uses a static permittivity of 15.5.", "Only the nearest neighbours are listed, so longer bonds may be left out.", "A shallow level's depth isn't the hybrid's own, since the model takes its mass and permittivity from the study in r²SCAN."], "caution": "Some of these results are doubtful; see the notes after them.", "structure": {"origin_choice": 2, "cell": {"a": 11.229}, "sites": [["Cd", "8a", 0.125, 0.125, 0.125], ["Sc", "16d", 0.5, 0.5, 0.5], ["Se", "32e", 0.2596, 0.2596, 0.2596]], "relaxed_in": "r²SCAN+rVV10", "starting_structure": "a calculated one from the Materials Project"}, "values": {"host_band_gap_eV": 1.36, "stable_charges": [1, 0], "transition_levels": [{"charges": "+1/0", "above_valence_band_eV": 1.34, "below_conduction_band_eV": 0.01, "kind": "shallow donor"}]}, "ground_state": {"method": "r²SCAN+rVV10", "program": "our DFT code", "energy_above_hull_meV_per_atom": 0, "magnetic_order": "none"}, "notes_on_the_results": {"notes": ["VASP then ran HSE06 on two of the defect's structures and on the perfect cell, with the atoms held. Those are the states that were stable in r²SCAN or might become so, and the hybrid hasn't tested any other charge. The valence-band top is the perfect cell's highest level, moved by r²SCAN's step from its k-point to the true top, and the gap of 1.4 eV is HSE06's by our DFT code.", "As the Fermi level rises through the gap, the defect's charge goes from +1 to 0. (+1/0) is shallow: no deeper state of its electron was found, and a hydrogen-like model with a calculated band mass of 0.25 free-electron masses binds it by roughly 0.014 eV. No negative state was found to be stable in the gap.", "Counting from the valence-band top, the study from r²SCAN+rVV10's energies, in the same gap, has (+1/0) shallow, about 0.014 eV from the conduction-band bottom by a hydrogen-like model.", "At a charge of +1, it has 4 Se at 2.57 Å, where Cd had 4 Se at 2.62 Å.", "At a charge of −1 the extra electrons spread widely from each of the search's usual starting structures that settled in PBEsol, whose conduction band lies too low. So four distorted starting structures were relaxed again at a k-point where that band lies 0.71 eV higher. None gave a settled structure with those electrons localised in the gap. A DX centre isn't ruled out.", "The remaining notes are on the crystal's structure and ground state.", "At its size, the gap in r²SCAN+rVV10 is typically 20 to 40% too narrow, by our tests, and can be under half the real one."], "on_the_method": {"known_error": "Twenty donors' levels were 0.13 eV from measured ones on average, but the eight deeper than 0.1 eV were 0.3 off and the worst 1.2."}}, "run_times": {"this_property": ["Our DFT code, r²SCAN single point, 2 runs (14 atoms): 6 s (3×3×3 k-mesh) and 10 s (5×5×5 k-mesh) on 4 vCPUs (AMD EPYC).", "Our DFT code, r²SCAN single point with band energies, 2 runs (14 atoms, 4×4×4 k-mesh): 10 s (bands at 2 k-points) and 20 s (bands at 32 k-points) on 4 vCPUs (AMD EPYC).", "Our DFT code, HSE06 single point (14 atoms, 4×4×4 k-mesh): 33 s on 16 vCPUs (AMD EPYC 9R45).", "Our DFT code, r²SCAN single point with band energies (14 atoms, 4×4×4 k-mesh, bands at 4 k-points): 5 s on 4 vCPUs (AMD EPYC 9R45).", "Our DFT code, r²SCAN DFPT Γ-point phonons, permittivity and Born charges with their ground state (14 atoms, 4×4×4 k-mesh, 6×6×6 k-mesh for the density and further k-points of its own for the field's response): 2.4 min on 4 vCPUs (Intel Xeon 6975P-C).", "pydefect, finite-size charge corrections, 11 runs: 1 to 2 s each on 4 vCPUs, summing to 21 s.", "Its runs, timed or not, include those on the perfect crystal, and the semilocal search for the defect's structures."]}}